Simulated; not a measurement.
{"formula": "LaMgSb3", "space_group": "Pbcm", "property": "plasma frequency and Fermi velocity", "method": {"name": "r²SCAN+rVV10", "program": "The DFT code and BoltzTraP2 26.3.1", "known_error": "In our tests on 28 metals, its plasma frequencies missed the measured ones by 13% in the median and were mostly too high, most of all in the magnets Fe and FeSn, at 1.7 and 2.6 times the measured."}, "notes": ["BoltzTraP2 interpolated the bands from 8800 irreducible k-points. The sums over the Fermi surface are at 300 K, without spin–orbit coupling. The plasma frequency is Drude's, unscreened. All electrons are taken to have one mean free path λ, which isn't calculated. Correlations that make electrons heavier are left out."], "values": {"plasma_frequency_eV": 3.83, "rms_fermi_velocity_1e5_m_per_s": 7.41, "resistivity_times_mean_free_path_1e-16_ohm_m2": 28.9, "lowest_plasma_frequency_eV": 0.72, "highest_plasma_frequency_eV": 5.11, "resistivity_times_mean_free_path_along_best_axis_1e-16_ohm_m2": 15.0, "resistivity_times_mean_free_path_along_worst_axis_1e-16_ohm_m2": 448}, "structure": {"cell": {"a": 13.48, "b": 6.131, "c": 6.727}, "sites": [["La", "4d", 0.1845, -0.0016, 0.25], ["Mg", "4c", 0.5929, 0.25, 0], ["Sb", "4c", 0.9993, 0.25, 0], ["Sb", "4d", 0.2687, 0.4872, 0.25], ["Sb", "4d", 0.4209, 0.1545, 0.25]], "relaxed_in": "r²SCAN+rVV10", "starting_structure": "a calculated one from the Alexandria database"}, "ground_state": {"method": "r²SCAN+rVV10", "program": "dft", "energy_above_hull_meV_per_atom": 63, "magnetic_order": "none"}, "notes_on_the_results": {"notes": ["The plasma frequency is 5.11 eV along c, 4.17 along b and 0.72 along a, with a root mean square of 3.83. On their own k-mesh, these sums have 0.28 states per eV and atom at the Fermi level.", "The resistivity times λ is 15.0 × 10⁻¹⁶ Ω m² along c, 28.9 along b and 448 along a, with a harmonic mean of 28.9."]}, "run_times": {"this_property": ["r²SCAN+rVV10 single point with band energies, 21 runs (20 atoms, 80 k-points): from 31 s (bands at 36 k-points) to 5.3 min (bands at 1,257 k-points) on 16 vCPUs, summing to 61 min.", "BoltzTraP2, band interpolation and Boltzmann transport, 5 runs (20 atoms, 6 bands): from 4 s (36 irreducible k-points) to 13 s (1,210 irreducible k-points) on 4 vCPUs (AMD EPYC), summing to 31 s.", "BoltzTraP2, band interpolation and Boltzmann transport, 2 runs (20 atoms, 6 bands): 33 s (3,248 irreducible k-points) and 4.5 min (8,800 irreducible k-points) on 32 vCPUs (AMD EPYC).", "Together these used 19 vCPU-hours."]}}